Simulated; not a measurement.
{"formula": "Sr2Ir3PtSb4", "space_group": "P-4m2", "property": "plasma frequency and Fermi velocity", "method": {"name": "r²SCAN", "program": "The DFT code and BoltzTraP2 26.3.1", "known_error": "In our tests on 28 metals, its plasma frequencies missed the measured ones by 13% in the median and were mostly too high, most of all in the magnets Fe and FeSn, at 1.7 and 2.6 times the measured."}, "notes": ["BoltzTraP2 interpolated the bands from 1470 irreducible k-points. The sums over the Fermi surface are at 300 K, without spin–orbit coupling. The plasma frequency is Drude's, unscreened. All electrons are taken to have one mean free path λ, which isn't calculated. Correlations that make electrons heavier are left out."], "values": {"plasma_frequency_eV": 4.05, "rms_fermi_velocity_1e5_m_per_s": 5.39, "resistivity_times_mean_free_path_1e-16_ohm_m2": 16.9, "lowest_plasma_frequency_eV": 2.31, "highest_plasma_frequency_eV": 4.68, "resistivity_times_mean_free_path_along_best_axis_1e-16_ohm_m2": 12.3, "resistivity_times_mean_free_path_along_worst_axis_1e-16_ohm_m2": 62.6}, "structure": {"cell": {"a": 4.661, "c": 10.35}, "sites": [["Sr", "2g", 0, 0.5, 0.2489], ["Ir", "1a", 0, 0, 0], ["Ir", "2g", 0, 0.5, 0.6194], ["Pt", "1b", 0.5, 0.5, 0], ["Sb", "1c", 0.5, 0.5, 0.5], ["Sb", "1d", 0, 0, 0.5], ["Sb", "2g", 0, 0.5, 0.8716]], "relaxed_in": "r²SCAN", "starting_structure": "a calculated one from the Alexandria database"}, "ground_state": {"method": "r²SCAN", "program": "dft", "energy_above_hull_meV_per_atom": 54, "magnetic_order": "none"}, "notes_on_the_results": {"notes": ["The plasma frequency is 4.68 eV in the ab plane and 2.31 along c, with a root mean square of 4.05. On their own k-mesh, these sums have 0.49 states per eV and atom at the Fermi level.", "The resistivity times λ is 12.3 × 10⁻¹⁶ Ω m² in the ab plane and 62.6 along c, with a harmonic mean of 16.9."]}, "run_times": {"this_property": ["r²SCAN single point with band energies (10 atoms, 196 k-points, bands at 40 k-points): 29 s on 4 vCPUs (AMD EPYC).", "r²SCAN single point with band energies, 9 runs (10 atoms, 196 k-points): from 17 s (bands at 105 k-points) to 44 s (bands at 320 k-points) on 16 vCPUs (AMD EPYC), summing to 5.2 min.", "BoltzTraP2, band interpolation and Boltzmann transport, 5 runs (10 atoms, 7 bands): from 4 s (40 irreducible k-points) to 14 s (1,470 irreducible k-points) on 4 vCPUs (AMD EPYC), summing to 33 s.", "Together these used 87 vCPU-minutes."]}}